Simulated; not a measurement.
{"formula": "KPb2AcCl8", "space_group": "Pmmm", "property": "Bader charges", "method": {"name": "r²SCAN+rVV10, with Bader's analysis of the density", "program": "our DFT code", "known_error": "In our tests on over 100 crystals, our DFT code's and VASP's mean charges of an element differed by 0.01 e in the median, and by about 0.3 e at most, in perchlorates, where our DFT code's match a calculation with all the electrons."}, "notes": ["Sites are numbered by element in the order of the structure's list, and are given only where an element's atoms differ by 0.05 e or more.", "A Bader charge is not an oxidation state: in a salt it's usually smaller, and in an alloy it also counts how the atoms share the space.", "Our own script averages the atoms' charges, and gives any maximum of the density on a bond between two like atoms of a non-metal or metalloid to those atoms.", "The values leave out spin–orbit coupling.", "The remaining notes are on the crystal's structure and ground state.", "Without spin–orbit coupling, the gap in r²SCAN+rVV10 of a halide of Tl or Pb is typically about 10% too narrow.", "With spin–orbit coupling a gap in r²SCAN+rVV10 is usually too narrow, so it needn't be nearer the real one than the gap without."], "structure": {"cell": {"a": 4.986, "b": 7.069, "c": 9.932}, "sites": [["K", "1a", 0, 0, 0], ["Pb", "2t", 0.5, 0.5, 0.2297], ["Ac", "1c", 0, 0, 0.5], ["Cl", "2o", 0.5, 0.262, 0], ["Cl", "2p", 0.5, 0.2411, 0.5], ["Cl", "4u", 0, 0.2548, 0.2609]], "relaxed_in": "r²SCAN+rVV10", "starting_structure": "a calculated one from the Alexandria database"}, "values": {"mean_charges_e": {"K": 0.86, "Pb": 1.38, "Ac": 2.28, "Cl": -0.74}, "charges_of_unlike_sites_e": {"Cl1": -0.7, "Cl2": -0.77, "Cl3": -0.74}, "mean_basin_volumes_Å3": {"K": 19.7, "Pb": 24.0, "Ac": 23.8, "Cl": 30.9}}, "ground_state": {"method": "r²SCAN+rVV10", "program": "our DFT code", "energy_above_hull_meV_per_atom": 47, "magnetic_order": "none"}, "notes_on_the_results": {"notes": ["The basins leave out 3% of the cell, where the density is under 0.001 electrons per bohr³.", "The remaining notes are on the crystal's structure and ground state.", "The crystal's relaxation began in space group P2/m with 12 atoms in the primitive cell, and ended within 0.03 Å of the higher symmetry of space group Pmmm."]}, "run_times": {"this_property": ["Our DFT code, r²SCAN+rVV10 single point with Bader charges (12 atoms, 108 k-points): 28 s on 16 vCPUs (Intel Xeon)."]}}